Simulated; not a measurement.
{"material": "amorphous SiO₂/largely crystalline HfO₂ with an oxide layer of 50% Sm and 50% Sr", "family": "dipole layers between amorphous silica and largely crystalline hafnia", "design": {"dopant": "Sm", "codopant": "Sr", "share": 50}, "added_cations_1e14_per_cm2": {"Sm": 3.63, "Sr": 3.63}, "method": "Learned potentials made this structure. NEP89 quenched the two films, and PET-MAD relaxed them, and then, with every mass set to 25 u, melted the middle of the stack at 5000 K, held it at 3200 K for 4.5 ps, cooled it to 1400 K in 9 ps and then to 100 K, and relaxed it. r²SCAN in our DFT code at 500 eV (PAW, Γ point, dipole correction) then relaxed it for up to 12 steps, towards 0.12 eV/Å. Atoms tagged 0 stayed where the potentials put them, and those tagged 2 moved as one body. The undoped stacks' and crystalline oxides' values were calculated beforehand in our DFT code, with the same PAW files. A threshold shift is the vacuum step of a blank, which is the same stack with a layer of HfO₂, less this stack's. The learned potential is poor for open 4f shells, so it melted Y in place of Sm, and only the DFT relaxation tells the two apart. There Sm is trivalent, with its 4f electrons held in the core, so their levels are left out of the gap.", "check_against_measurements": "This method missed its check: for six elements, differences between mean shifts were 0.32 V off, where 0.25 was allowed and predicting no change gives 0.44. That supports a large change's direction, and not its size. The other quantities are unchecked. No measured shift was compared for Sm. Measured with Sr alone, in other stacks: the most negative of five caps of unknown dose (Kirsch et al., Applied Physics Letters, 2008), whose shifts were 0.25 to 0.6 V in size (Sivasubramani et al., VLSI Symposium 2007).", "limits": "There is no silicon channel, gate metal or fixed charge, and the layer was put at the interface by hand. The potentials have no explicit long-range electrostatics. PET-MAD's energies favour large dipoles more than r²SCAN's do, so it probably exaggerates differences between layers. The slab's free faces can set its gap. The melt's height is fixed by an assumed volume for each oxide, which the added thickness mostly repeats.", "note": "This is one small glass. Its step scatters from glass to glass by 0.6 to 1.2 V, depending on the layer, so only the mean of many is a prediction. A state's shares are as our DFT code divides it among the atoms, and another division would give other shares.", "caution": "Some of these results are doubtful; see the notes after them.", "zero_of_the_shifts": "The blank only adds HfO₂ to HfO₂, which should shift nothing, yet its vacuum step lies 0.26 ± 0.05 V from that of the stack with no layer, for an unknown cause. So the zero of these shifts is unsure by about that much, and those from the blank were mostly more negative than the measured ones.", "threshold_shift_of_all_cells_V": {"mean": -0.923, "standard_error": 0.067, "cells": 128, "mean_from_the_stack_with_no_layer": -0.659}, "r2SCAN": {"vacuum_step_hafnia_less_silica_eV": -0.688, "slab_gap_eV": 4.066, "highest_filled_state_shares": {"O": 0.93, "Si": 0.04, "Hf": 0.01, "Sr": 0.01, "Sm": 0.0}, "lowest_empty_state_shares": {"O": 0.61, "Si": 0.05, "Hf": 0.17, "Sr": 0.04, "Sm": 0.13}, "threshold_shift_V": -1.17, "largest_force_left_eV_per_angstrom": 0.087, "dopants": {"Sm": {"effective_coordination_number": 5.35, "oxygen_bond_angstrom": 2.341, "share_of_its_oxygens_on_Si": 0.24, "share_of_its_oxygens_on_Hf": 0.82}, "Sr": {"effective_coordination_number": 5.53, "oxygen_bond_angstrom": 2.557, "share_of_its_oxygens_on_Si": 0.47, "share_of_its_oxygens_on_Hf": 0.58}}, "Si_O_Si_bridges": 44, "oxygens_on_one_Si": 8, "O_O_bonds": 0}, "structure_from_the_learned_potentials": {"cell_angstrom": [10.5, 10.5, 29.0], "elements": "O O Si O Si O O O O O Si Si O O O O O O O Si O O Si O O O O O Si O O O O Si O Si O Si O O Si O O O Si O O O Si O Si Si Si Si Si O O O O O O O O O Si Si Si Si O Si O Si Hf O O O Hf Hf O O O O O O Hf Hf O O O O O O O O O O O O O O O Hf Hf O O Hf Hf O O Hf Hf O O O Hf O O Hf Hf Hf O Hf O O O O O Hf O O Hf Hf O Hf O O O O Hf Hf O O Hf Hf O O O O Sr Sm O Sm Sr O Sm O Sr Sr Sm O O O", "tags": "000100110111100000111011001101010000010101100100101111111100111110000000112212212121222121111221222222112111122221221122112121122211211112121112111111111111111111", "positions_angstrom": [[3.497, 2.172, 6.134], [4.709, 10.22, 8.461], [0.591, 2.062, 8.496], [7.408, 2.531, 9.279], [2.102, 1.363, 6.144], [1.678, 7.81, 5.036], [9.447, 9.042, 12.017], [2.146, 2.355, 12.329], [9.574, 1.588, 8.152], [8.79, 0.467, 10.311], [6.869, 4.019, 9.64], [9.105, 5.453, 11.457], [5.583, 3.997, 10.606], [1.025, 2.388, 5.479], [9.637, 4.157, 6.227], [4.038, 8.484, 5.688], [7.383, 0.137, 8.103], [5.687, 0.768, 6.294], [4.745, 8.463, 10.463], [4.865, 5.217, 11.49], [10.135, 6.106, 10.285], [10.448, 8.305, 8.769], [4.518, 0.984, 9.461], [8.052, 4.695, 10.512], [1.365, 6.654, 7.417], [8.922, 6.267, 7.848], [8.188, 7.788, 9.921], [2.31, 7.838, 9.697], [2.509, 8.99, 5.794], [8.486, 6.721, 12.291], [2.26, 10.498, 5.269], [3.059, 1.011, 10.162], [4.19, 7.248, 8.065], [8.236, 1.189, 8.971], [9.948, 6.637, 5.501], [6.011, 10.142, 7.435], [7.526, 5.428, 5.807], [3.879, 7.387, 9.652], [5.747, 3.474, 6.209], [4.714, 9.678, 12.842], [4.978, 2.168, 6.748], [9.947, 4.571, 12.487], [0.873, 2.334, 10.059], [4.911, 2.234, 8.392], [9.001, 5.64, 6.356], [6.934, 9.055, 11.823], [5.216, 6.1, 6.169], [1.629, 1.094, 7.693], [8.144, 0.841, 14.209], [0.963, 3.523, 7.856], [5.457, 9.548, 11.418], [9.424, 7.091, 9.141], [5.281, 10.06, 14.336], [1.789, 1.429, 11.121], [8.184, 8.117, 11.52], [3.879, 5.912, 10.291], [3.759, 4.612, 12.482], [8.964, 1.053, 12.811], [6.573, 4.87, 8.262], [2.074, 9.091, 7.347], [3.936, 0.097, 15.083], [5.526, 0.529, 10.684], [8.232, 2.259, 15.046], [0.738, 0.238, 11.483], [9.626, 0.12, 11.645], [6.244, 4.941, 6.655], [4.938, 7.596, 6.697], [1.471, 7.997, 8.342], [6.199, 8.6, 6.969], [1.042, 6.544, 5.818], [1.518, 5.007, 5.534], [0.704, 3.779, 6.254], [8.194, 1.441, 18.943], [4.499, 5.218, 20.293], [6.339, 6.527, 22.149], [9.839, 4.004, 21.959], [6.402, 4.097, 19.771], [8.089, 5.411, 22.441], [8.084, 9.29, 23.894], [8.02, 10.445, 20.348], [6.339, 4.002, 21.957], [8.026, 5.374, 20.262], [2.838, 6.526, 22.15], [9.773, 5.568, 18.365], [4.588, 5.412, 22.441], [1.087, 0.164, 22.426], [8.092, 6.852, 23.961], [8.034, 2.843, 20.379], [9.838, 1.283, 22.141], [7.094, 2.988, 18.1], [10.024, 2.44, 18.789], [4.616, 0.038, 20.27], [4.794, 8.04, 19.687], [4.586, 9.291, 23.898], [4.588, 6.851, 23.964], [1.104, 4.701, 20.331], [6.336, 9.254, 21.945], [4.587, 4.037, 23.91], [9.839, 6.529, 22.139], [4.586, 1.596, 23.955], [9.839, 9.257, 21.943], [6.339, 8.001, 23.531], [4.14, 6.532, 18.524], [6.373, 0.21, 18.264], [2.838, 9.252, 21.944], [8.045, 6.179, 17.641], [9.709, 4.132, 19.837], [2.971, 4.897, 15.257], [2.099, 8.158, 14.613], [1.087, 5.412, 22.44], [9.839, 7.999, 23.526], [1.089, 4.038, 23.912], [1.088, 1.595, 23.957], [0.226, 6.01, 15.39], [2.838, 8.001, 23.532], [2.837, 1.278, 22.139], [8.002, 4.808, 16.148], [4.484, 1.35, 18.329], [9.838, 2.745, 23.539], [6.338, 2.744, 23.537], [5.883, 8.87, 15.233], [1.584, 4.985, 16.472], [8.087, 4.037, 23.913], [4.957, 2.208, 16.639], [2.836, 4.002, 21.956], [3.233, 10.218, 17.976], [4.818, 2.77, 19.725], [4.586, 0.162, 22.425], [1.083, 6.85, 23.961], [6.338, 1.279, 22.143], [6.641, 3.226, 16.028], [2.923, 3.82, 19.827], [8.088, 1.595, 23.959], [2.954, 9.236, 19.802], [2.85, 4.959, 18.175], [5.684, 4.119, 14.696], [2.315, 7.543, 19.127], [1.087, 9.29, 23.897], [2.958, 9.074, 16.079], [8.088, 0.165, 22.426], [6.084, 5.573, 18.205], [7.511, 8.09, 18.685], [6.345, 9.316, 19.826], [2.838, 2.744, 23.535], [0.693, 3.329, 15.957], [9.233, 0.043, 17.883], [3.924, 7.438, 16.778], [5.775, 6.303, 12.158], [9.963, 8.446, 19.592], [0.881, 0.824, 17.998], [6.486, 0.693, 14.131], [7.577, 9.392, 16.696], [4.72, 6.334, 14.376], [1.173, 10.239, 20.009], [9.628, 4.195, 14.737], [2.559, 2.191, 18.696], [1.729, 4.593, 11.263], [3.624, 2.841, 14.265], [10.489, 8.231, 15.1], [1.042, 9.499, 16.612], [8.792, 10.059, 14.943], [8.704, 7.602, 16.406]]}, "structure_after_r2SCAN": {"cell_angstrom": [10.5, 10.5, 29.0], "elements": "O O Si O Si O O O O O Si Si O O O O O O O Si O O Si O O O O O Si O O O O Si O Si O Si O O Si O O O Si O O O Si O Si Si Si Si Si O O O O O O O O O Si Si Si Si O Si O Si Hf O O O Hf Hf O O O O O O Hf Hf O O O O O O O O O O O O O O O Hf Hf O O Hf Hf O O Hf Hf O O O Hf O O Hf Hf Hf O Hf O O O O O Hf O O Hf Hf O Hf O O O O Hf Hf O O Hf Hf O O O O Sr Sm O Sm Sr O Sm O Sr Sr Sm O O O", "tags": "000100110111100000111011001101010000010101100100101111111100111110000000112212212121222121111221222222112111122221221122112121122211211112121112111111111111111111", "positions_angstrom": [[3.497, 2.172, 6.134], [4.709, 10.22, 8.461], [0.591, 2.062, 8.496], [7.411, 2.532, 9.272], [2.102, 1.363, 6.144], [1.678, 7.81, 5.036], [9.464, 9.03, 11.973], [2.135, 2.356, 12.332], [9.574, 1.588, 8.152], [8.797, 0.453, 10.294], [6.88, 4.019, 9.636], [9.136, 5.444, 11.423], [5.596, 3.993, 10.602], [1.025, 2.388, 5.479], [9.637, 4.157, 6.227], [4.038, 8.484, 5.688], [7.383, 0.137, 8.103], [5.687, 0.768, 6.294], [4.786, 8.459, 10.406], [4.888, 5.22, 11.48], [10.154, 6.106, 10.255], [10.448, 8.305, 8.769], [4.535, 0.988, 9.456], [8.069, 4.697, 10.491], [1.365, 6.654, 7.417], [8.922, 6.267, 7.848], [8.178, 7.772, 9.91], [2.317, 7.835, 9.694], [2.509, 8.99, 5.794], [8.529, 6.708, 12.275], [2.26, 10.498, 5.269], [3.092, 1.022, 10.181], [4.19, 7.248, 8.065], [8.236, 1.189, 8.971], [9.948, 6.637, 5.501], [6.011, 10.142, 7.435], [7.526, 5.428, 5.807], [3.885, 7.382, 9.646], [5.747, 3.474, 6.209], [4.669, 9.713, 12.73], [4.978, 2.168, 6.748], [10.007, 4.552, 12.416], [0.89, 2.325, 10.053], [4.911, 2.234, 8.392], [9.001, 5.64, 6.356], [6.943, 9.043, 11.813], [5.216, 6.1, 6.169], [1.629, 1.094, 7.693], [8.172, 0.774, 14.144], [0.963, 3.523, 7.856], [5.483, 9.547, 11.36], [9.425, 7.094, 9.134], [5.302, 10.01, 14.211], [1.802, 1.425, 11.12], [8.192, 8.102, 11.51], [3.894, 5.909, 10.283], [3.779, 4.612, 12.465], [9.017, 1.077, 12.773], [6.573, 4.87, 8.262], [2.074, 9.091, 7.347], [4.001, 0.065, 15.015], [5.583, 0.533, 10.639], [8.226, 2.142, 15.06], [0.762, 0.217, 11.452], [9.648, 0.109, 11.616], [6.244, 4.941, 6.655], [4.938, 7.596, 6.697], [1.471, 7.997, 8.342], [6.199, 8.6, 6.969], [1.042, 6.544, 5.818], [1.518, 5.007, 5.534], [0.704, 3.779, 6.254], [8.305, 1.423, 18.856], [4.638, 5.224, 20.214], [6.468, 6.543, 22.059], [9.968, 4.02, 21.869], [6.515, 4.07, 19.694], [8.217, 5.428, 22.351], [8.213, 9.307, 23.805], [8.151, 10.426, 20.246], [6.467, 4.019, 21.867], [8.181, 5.38, 20.068], [2.967, 6.543, 22.06], [9.987, 5.356, 18.168], [4.717, 5.429, 22.351], [1.216, 0.18, 22.337], [8.22, 6.868, 23.871], [8.144, 2.832, 20.301], [9.966, 1.3, 22.051], [7.137, 2.915, 18.039], [10.124, 2.403, 18.735], [4.729, 0.065, 20.176], [4.89, 8.048, 19.673], [4.714, 9.308, 23.808], [4.717, 6.867, 23.874], [1.234, 4.697, 20.249], [6.464, 9.271, 21.855], [4.715, 4.054, 23.82], [9.967, 6.546, 22.049], [4.715, 1.612, 23.865], [9.967, 9.274, 21.853], [6.468, 8.018, 23.441], [4.274, 6.556, 18.49], [6.466, 0.178, 18.183], [2.967, 9.269, 21.854], [8.21, 6.097, 17.668], [9.854, 4.089, 19.759], [3.037, 4.701, 15.309], [2.382, 7.956, 14.584], [1.216, 5.428, 22.35], [9.967, 8.016, 23.436], [1.218, 4.054, 23.822], [1.216, 1.612, 23.868], [0.396, 5.799, 15.369], [2.967, 8.017, 23.442], [2.966, 1.295, 22.049], [8.11, 4.766, 16.108], [4.618, 1.368, 18.258], [9.967, 2.762, 23.449], [6.466, 2.761, 23.447], [5.893, 8.765, 15.021], [1.657, 4.759, 16.538], [8.215, 4.054, 23.823], [5.032, 2.197, 16.53], [2.965, 4.019, 21.866], [3.37, 10.253, 17.859], [4.928, 2.772, 19.67], [4.715, 0.179, 22.335], [1.212, 6.867, 23.871], [6.466, 1.295, 22.053], [6.694, 3.252, 15.982], [3.061, 3.834, 19.763], [8.216, 1.612, 23.869], [3.045, 9.301, 19.704], [2.971, 5.006, 18.14], [5.795, 4.092, 14.575], [2.448, 7.622, 18.948], [1.215, 9.307, 23.807], [3.135, 8.996, 16.041], [8.216, 0.182, 22.336], [6.204, 5.506, 18.107], [7.597, 8.042, 18.646], [6.443, 9.306, 19.756], [2.966, 2.761, 23.445], [0.794, 3.03, 16.061], [9.319, 0.043, 17.742], [4.212, 7.436, 16.736], [5.799, 6.312, 12.13], [10.047, 8.67, 19.436], [1.007, 0.984, 17.627], [6.529, 0.611, 13.999], [7.607, 9.298, 16.593], [4.673, 6.292, 14.373], [1.313, 10.313, 19.928], [9.723, 4.009, 14.684], [2.699, 2.261, 18.564], [1.765, 4.595, 11.249], [3.774, 2.756, 14.186], [10.655, 8.082, 14.984], [1.192, 9.414, 16.464], [8.854, 9.977, 14.806], [8.907, 7.512, 16.438]]}, "notes_on_the_results": {"known_limit": "Where our DFT code holds a lanthanide's 4f shell in the core, it uses pslibrary's PAW files with an added f projector. That projector was set by agreement with VASP, so a repeat in VASP isn't wholly independent. "}, "run_times": ["melt and quench of 2 cells with the learned potential PET-MAD, 64 runs (162 atoms): 2,085 to 5,682 s each on 4 vCPUs (AMD EPYC, Intel Xeon).", "r²SCAN relaxation in our DFT code, 128 runs (162 atoms): 158 to 825 s each on 16 vCPUs (AMD EPYC, Intel Xeon).", "HSE06 single point in our DFT code, 4 runs (162 atoms): 717 to 1,024 s each on 16 vCPUs (Intel Xeon)."]}